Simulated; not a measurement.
{"formula": "Sc8OSe4S3", "space_group": "R-3m", "property": "optical response and colour of a metal", "method": {"name": "r²SCAN", "program": "dft", "known_error": "In our tests on 21 metals, its reflectance near 633 nm missed the measured one by 4 percentage points in the median, but by 19 to 28 in copper, TiN and AuAl₂, and in an earlier test by 38 in VN."}, "notes": ["The spectrum is that of independent particles, without local fields or spin–orbit coupling. The free electrons' damping isn't calculated, but taken as 0.1 eV. The transitions between bands are smeared by 0.1 eV, and their lifetimes, which would smooth peaks and dips, are left out.", "A reflectance is a flat surface's at normal incidence, and the colour is that of its mirror reflection in daylight. They and ε are means over polarisations. The film is free-standing and has that mean ε, and the sunlight is AM1.5G. The sphere is far smaller than the wavelength, and a value for a range is a mean over photon energy.", "The lowest plasmon is taken as the first energy at which ε₁ rises through zero with an ε₂ under 2, or under 5 if that zero is sharp. The strongest peak of energy loss can lie far higher. Over 8 eV ε₁ often grazes zero, so the plasmon can be many eV wide, and another zero could have counted. Its energy hasn't been tested against measurement."], "values": {"unscreened_plasma_energy_of_free_electrons_eV": 2.33, "least_unscreened_plasma_energy_over_polarisations_eV": 1.37, "polarisation_of_plasmon_and_onset": "across c", "lowest_plasmon_eV": 18.88, "interband_onset_eV": null, "reflectance_percent": {"450 nm": 24, "550 nm": 48, "633 nm": 56, "650 nm": 56}, "permittivity_at_633_nm": {"ε1": -3.4, "ε2": 10}, "interband_ε2": {"0.5 eV": 76, "0.75 eV": 27, "1 eV": 20, "1.25 eV": 16, "1.5 eV": 15, "2 eV": 9.9, "3 eV": 3.1, "5 eV": 6.5}, "plasmonic_quality_−ε1/ε2_at_633_nm": 0.32, "colour_CIELAB": {"L*": 74, "a*": -1, "b*": 28, "C*": 28}, "sunlight_absorbed_by_an_opaque_piece_percent": 46, "daylight_through_a_10_nm_film_percent": 50, "width_of_hyperbolic_range_eV": 0.25, "absorption_of_a_small_sphere_in_water_um2_per_um3": {"400 to 700 nm": 35, "700 to 1350 nm": 7.4}, "mean_interband_ε2_from_800_to_2500_nm": 26}, "structure": {"cell": {"a": 7.388, "c": 18.443}, "sites": [["Sc", "6c", 0, 0, 0.2607], ["Sc", "18h", 0.1572, 0.8428, 0.069], ["O", "3a", 0, 0, 0], ["Se", "3b", 0, 0, 0.5], ["Se", "9d", 0.5, 0, 0.5], ["S", "9e", 0.5, 0, 0]], "relaxed_in": "r²SCAN", "starting_structure": "a calculated one from the Alexandria database"}, "ground_state": {"method": "r²SCAN", "program": "dft", "energy_above_hull_meV_per_atom": 121, "magnetic_order": "none"}, "notes_on_the_results": {"notes": ["The free electrons' plasma energy is 2.33 eV (2.7 across c and 1.4 along c). The plasmon is given for light polarised across c, where the crystal conducts best. That polarisation's ε₁ first rises through zero at 2.61 eV, but with an ε₂ of 3.1 that is too damped to count as a plasmon. With such a loss a zero counts only if its width is under a fifth of its energy, and this one's width is 1.04 eV. The lowest zero that is sharp, or has little loss, is the plasmon at 18.88 eV.", "Up to 8 eV, the mean ε₂ of the transitions between bands has a local peak of 7.7 at 6.1 eV. For light polarised across c, the ε₂ of the transitions between bands is already over 1 at 0.3 eV, the lowest energy that is looked at, so no onset is given. A clear window, in which it stays under 1 just above the plasmon, is looked for only where the plasmon lies under 5 eV.", "At 633 nm, depending on the polarisation, it reflects 57% across c and 54% along c, a contrast of 2 points by the unrounded values.", "Between 0.5 and 5 eV, a small sphere of it in water absorbs with its most prominent peak at 2.38 eV, where its cross-section for each volume is 44 μm² per μm³ and ε is −1.5 + 3.7i for the polarisation that absorbs most. The sphere's plasmon needs ε₁ near −3.5 and a small ε₂.", "From 0.96 eV to 1.21 eV the crystal is hyperbolic: ε₁ is negative for one polarisation and positive for another, and in both larger in size than ε₂. The loss matters least at 1.12 eV, where ε is −22 + 17i across c and 21 + 16i along c. Its lower end is set by the negative ε₁, and just beyond it ε is −28 + 28i across c. Its upper end is set by the positive ε₁, and just beyond it ε is 21 + 21i along c."]}, "run_times": {"this_property": ["r²SCAN single point with independent-particle optics (16 atoms, 6×6×6 k-mesh, 214 bands, k·p interpolation between the k-points): 2.8 min on 4 vCPUs (Intel Xeon)."]}}